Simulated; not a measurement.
{"formula": "Y3Sc3Ni", "space_group": "C2/m", "property": "altermagnetism and spin splitting", "method": {"name": "r²SCAN", "program": "dft", "known_error": "Its classing of a given order agreed with a second analysis for all 137 antiferromagnets in our tests, so it is as sure as the calculated order and structure."}, "notes": ["These values belong to the calculated collinear order, which may well not be the real one, and another order would have others.", "The remaining notes are on the crystal's structure and ground state.", "r²SCAN can give a metal moments that are too large, or that the real one lacks, and can choose the wrong order."], "caution": "The crystal's structure or ground state is in some doubt; see the notes after the results.", "structure": {"cell": {"a": 11.031, "b": 5.023, "c": 13.709, "beta": 105.64}, "sites": [["Y", "4i", 0.0156, 0, 0.3743], ["Y", "4i", 0.3085, 0, 0.7127], ["Y", "4i", 0.35, 0, 0.0035], ["Sc", "4i", 0.0532, 0, 0.1255], ["Sc", "4i", 0.3344, 0, 0.4653], ["Sc", "4i", 0.3663, 0, 0.2354], ["Ni", "4i", 0.1503, 0, 0.8312]], "relaxed_in": "r²SCAN", "starting_structure": "a calculated one from the Open Quantum Materials Database"}, "values": {"is_altermagnet": false, "largest_spin_moment_within_a_sphere_μB": 0.63}, "ground_state": {"method": "r²SCAN", "program": "dft", "energy_above_hull_meV_per_atom": 116, "magnetic_order": "antiferromagnetic"}, "notes_on_the_results": {"notes": ["In the calculated order, spins are parallel out to 3.41 Å, and opposed in all of the Sc2–Sc2 pairs at 3.52 Å and in none at 5.02 Å. That leaves out the Sc atoms with smaller moments. An element's sites are numbered as they come in the structure. The real crystal's pattern can be another.", "It isn't an altermagnet, since a translation takes one spin's atoms to the other's, which makes the two spins' bands the same at every k-point. None of the orders that were searched is one.", "The remaining notes are on the crystal's structure and ground state.", "The crystal's relaxation moved far from the starting structure."]}}